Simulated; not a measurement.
{"formula": "RbLiSnSe3", "space_group": "P2_1/m", "property": "spin–orbit splittings at the band edges", "method": {"name": "r²SCAN with spin–orbit coupling", "program": "dft", "known_error": "In our tests on 11 semiconductors with no atom heavier than tellurium, r²SCAN's split-off energies were typically 5% under the measured ones (in Carrier and Wei, arXiv:cond-mat/0403409), while its gaps are usually too narrow, and its spin splittings have had only one test against measurement (Sakano et al., arXiv:1205.3005)."}, "notes": ["The bands, and so the gap, were made self-consistent with spin–orbit coupling, with no atom moved.", "The crystal has an inversion, which with time reversal keeps every level twofold, so no band's spins are split."], "caution": "The crystal's structure or ground state is in some doubt; see the notes after the results.", "values": {"r²SCAN_gap_without_the_coupling_eV": 1.11, "r²SCAN_gap_with_the_coupling_eV": 1.07, "valence_top_at": "Γ", "conduction_bottom_at": "Γ", "valence_spin_splitting_meV": 0, "valence_spin_splitting_coefficient_α_eV_Å": 0, "conduction_spin_splitting_meV": 0, "conduction_spin_splitting_coefficient_α_eV_Å": 0}, "structure": {"cell": {"a": 8.985, "b": 4.076, "c": 9.57, "beta": 111.24}, "sites": [["Rb", "2e", 0.2291, 0.25, 0.2698], ["Li", "2e", 0.0802, 0.25, 0.5962], ["Sn", "2e", 0.6838, 0.25, 0.1489], ["Se", "2e", 0.1212, 0.25, 0.8719], ["Se", "2e", 0.5334, 0.25, 0.8526], ["Se", "2e", 0.7788, 0.25, 0.4421]], "relaxed_in": "r²SCAN+rVV10", "starting_structure": "a calculated one from the Open Quantum Materials Database"}, "ground_state": {"method": "r²SCAN+rVV10", "program": "dft", "energy_above_hull_meV_per_atom": 34, "magnetic_order": "none"}, "notes_on_the_results": {"notes": ["Without the coupling, neither edge is a threefold level that lies clear of the other bands, so no split-off energy is given.", "The remaining notes are on the crystal's structure and ground state.", "At its size, the gap in r²SCAN+rVV10 is typically 20 to 40% too narrow, by our tests, and can be under half the real one."]}, "run_times": {"this_property": ["r²SCAN single point, 2 runs (12 atoms): 13 s (32 k-points) and 38 s (120 k-points) on 4 vCPUs (Intel Xeon).", "r²SCAN single point with band energies (12 atoms, 32 k-points, bands at 85 k-points): 14 s on 16 vCPUs (Intel Xeon).", "r²SCAN single point with band energies (12 atoms, 32 k-points, bands at 5 k-points): 23 s on 4 vCPUs (Intel Xeon).", "r²SCAN+SOC single point with band energies (12 atoms, 32 k-points, with a search for the band edges over many further k-points): 17 s on 16 vCPUs (Intel Xeon).", "Together these used 13 vCPU-minutes."]}}